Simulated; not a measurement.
{"formula": "MgSc5N6", "space_group": "C2/m", "property": "surface energy and work function", "of": {"face": "(1 1 0)", "termination": "half a plane of Sc, with N at 0.35 Å, Sc at 0.76 Å, N at 1.12 Å and Sc at 1.52 Å beneath it as cut"}, "method": {"name": "r²SCAN on a slab", "program": "dft", "known_error": "In our r²SCAN tests, work functions were 0.2 eV too low on average and up to 0.7 (37 faces of 16 crystals), and five elements' mean surface energies within 21% of measurement; compounds' are untested."}, "notes": ["The surface stress is rough: in our test on one face of a metal, it went from 0.8 to 1.9 N/m with the mesh and the thickness.", "The cut leaves half of one plane on each side, and a face that ends in a whole plane can have very different values.", "The cut breaks 30.3 Sc–N (2.20 to 2.25 Å) bonds per nm², for the two new faces together.", "The slab is bare and stoichiometric. A learned potential (PET-OMat) chose its cut and starting positions, from which r²SCAN relaxed it. A reconstruction may have been missed, and no other thickness was tried."], "caution": "Some of these results are doubtful; see the notes after them.", "structure": {"cell": {"a": 5.495, "b": 9.514, "c": 5.492, "beta": 109.52}, "sites": [["Mg", "2a", 0, 0, 0], ["Sc", "2d", 0, 0.5, 0.5], ["Sc", "4g", 0, 0.3328, 0], ["Sc", "4h", 0, 0.1656, 0.5], ["N", "4i", 0.2546, 0, 0.7453], ["N", "8j", 0.2462, 0.3302, 0.7482]], "relaxed_in": "r²SCAN", "starting_structure": "a calculated one from the Alexandria database", "slab": {"atoms": 72, "thickness_A": 13.6, "surface_cell": {"a": 7.09, "b": 8.39, "gamma": 90.0}}}, "values": {"surface_energy_J_per_m2": 1.94, "work_function_eV": 3.52, "tensile_surface_stress_averaged_over_directions_N_per_m": -0.5, "outer_atoms_move_out_from_slab_middle_A": {"Sc": -0.05}}, "ground_state": {"method": "r²SCAN", "program": "dft", "energy_above_hull_meV_per_atom": 83, "magnetic_order": "none"}, "notes_on_the_results": {"notes": ["Relaxing forms new N–N bonds of 1.55 Å.", "It moves N atoms by up to 2.2 Å, so the values are of a face that has rearranged, and may no longer end as it was cut.", "The remaining notes are on the crystal's structure and ground state.", "The ground state's Fermi level lies about 0.8 eV below a gap of about 0.9 eV, with 1 hole between them for every 12 atoms."]}, "run_times": {"this_property": ["The learned potential PET-OMat, first guess at the structure, which DFT may not use (12 atoms): 16 s on 4 vCPUs (AMD EPYC).", "The learned potential PET-OMat, screening and relaxations of candidate slabs, 3 runs (at most 112 atoms): from 31 s (1 face) to 3.9 min (17 faces) on 16 vCPUs, summing to 6.1 min.", "r²SCAN relaxation in a fixed cell, 2 runs (30 k-points, cell with vacuum): 2.0 min (72 atoms, 6 steps) and 2.1 min (60 atoms, 4 steps) on 16 vCPUs (Intel Xeon).", "r²SCAN single point, 3 runs: from 82 s (60 atoms, 56 k-points, cell with vacuum) to 3.6 min (72 atoms, 56 k-points, cell with vacuum) on 16 vCPUs (Intel Xeon), summing to 6.5 min.", "r²SCAN single point (12 atoms, 1,624 k-points): 1.7 min on 4 vCPUs (AMD EPYC).", "r²SCAN single point (60 atoms, 54 k-points, cell with vacuum): 4 s on one H100 GPU.", "r²SCAN single point (12 atoms, 1,566 k-points): 38 s on 16 vCPUs (AMD EPYC).", "r²SCAN relaxation in a fixed cell (60 atoms, 24 k-points, cell with vacuum, 4 steps): 4 s on one H100 GPU.", "Together these used 4.8 vCPU-hours and 8 s of an H100.", "These runs were for 3 cuts of its faces together."]}}